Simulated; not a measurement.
{"formula": "Ti3Pd2Zn", "space_group": "P4mm", "property": "optical response and colour of a metal", "method": {"name": "r²SCAN", "program": "dft", "known_error": "In our tests on 21 metals, its reflectance near 633 nm missed the measured one by 4 percentage points in the median, but by 19 to 28 in copper, TiN and AuAl₂, and in an earlier test by 38 in VN."}, "notes": ["The spectrum is that of independent particles, without local fields or spin–orbit coupling. The free electrons' damping isn't calculated, but taken as 0.1 eV. The transitions between bands are smeared by 0.1 eV, and their lifetimes, which would smooth peaks and dips, are left out.", "A reflectance is a flat surface's at normal incidence, and the colour is that of its mirror reflection in daylight. They and ε are means over polarisations. The film is free-standing and has that mean ε, and the sunlight is AM1.5G. The sphere is far smaller than the wavelength, and a value for a range is a mean over photon energy. The dip is the lowest clear local minimum from 390 to 750 nm, and its place is only rough.", "These are the figures of the magnetic order that is given, and can change much with that order. The plasma energy and colour can be far off if the moments are false.", "The lowest plasmon is taken as the first energy at which ε₁ rises through zero with an ε₂ under 2, or under 5 if that zero is sharp. The strongest peak of energy loss can lie far higher. Over 8 eV ε₁ often grazes zero, so the plasmon can be many eV wide, and another zero could have counted. Its energy hasn't been tested against measurement.", "The remaining notes are on the crystal's structure and ground state.", "r²SCAN can give a metal moments that are too large, or that the real one lacks, and can choose the wrong order."], "caution": "The crystal's structure or ground state is in some doubt; see the notes after the results.", "structure": {"cell": {"a": 3.093, "c": 9.721}, "sites": [["Ti", "1a", 0, 0, 0], ["Ti", "1a", 0, 0, 0.3423], ["Ti", "1b", 0.5, 0.5, 0.5214], ["Pd", "1a", 0, 0, 0.6809], ["Pd", "1b", 0.5, 0.5, 0.1776], ["Zn", "1b", 0.5, 0.5, 0.8324]], "relaxed_in": "r²SCAN", "starting_structure": "a calculated one from the Open Quantum Materials Database"}, "values": {"unscreened_plasma_energy_of_free_electrons_eV": 3.43, "least_unscreened_plasma_energy_over_polarisations_eV": 2.77, "polarisation_of_plasmon_and_onset": "across c", "lowest_plasmon_eV": 12.57, "interband_onset_eV": null, "reflectance_percent": {"450 nm": 54, "550 nm": 57, "633 nm": 56, "650 nm": 55}, "permittivity_at_633_nm": {"ε1": 1.6, "ε2": 25}, "dip_in_reflectance": {"wavelength_nm": 670, "reflectance_percent": 54}, "interband_ε2": {"0.5 eV": 81, "0.75 eV": 54, "1 eV": 34, "1.25 eV": 27, "1.5 eV": 27, "2 eV": 25, "3 eV": 11, "5 eV": 10}, "colour_CIELAB": {"L*": 80, "a*": -1, "b*": 4, "C*": 4}, "sunlight_absorbed_by_an_opaque_piece_percent": 41, "daylight_through_a_10_nm_film_percent": 21, "width_of_hyperbolic_range_eV": 0.0, "absorption_of_a_small_sphere_in_water_um2_per_um3": {"400 to 700 nm": 16, "700 to 1350 nm": 5.2}, "mean_interband_ε2_from_800_to_2500_nm": 41}, "ground_state": {"method": "r²SCAN", "program": "dft", "energy_above_hull_meV_per_atom": 30, "magnetic_order": "ferromagnetic", "kind_of_order_is_decided_in_this_method": false}, "notes_on_the_results": {"notes": ["The free electrons' plasma energy is 3.43 eV (3.7 across c and 2.8 along c). The plasmon is given for light polarised across c, where the crystal conducts best. That polarisation's ε₁ first rises through zero at 1.40 eV, but with an ε₂ of 27 that is too damped to count as a plasmon. The lowest zero that is sharp, or has little loss, is the plasmon at 12.57 eV.", "Up to 8 eV, the mean ε₂ of the transitions between bands has a local peak of 14 at 3.8 eV. For light polarised across c, the ε₂ of the transitions between bands is already over 1 at 0.3 eV, the lowest energy that is looked at, so no onset is given. A clear window, in which it stays under 1 just above the plasmon, is looked for only where the plasmon lies under 5 eV.", "At 633 nm, depending on the polarisation, it reflects 59% across c and 50% along c, a contrast of 9 points.", "Between 0.5 and 5 eV, a small sphere of it in water absorbs with its most prominent peak at 3.12 eV, where its cross-section for each volume is 30 μm² per μm³ and ε is −0.38 + 10i for the polarisation that absorbs most. By 5 eV that cross-section has risen further, to 53. The sphere's plasmon needs ε₁ near −3.5 and a small ε₂.", "From 1.97 eV to 2.50 eV, ε₁ is negative for one polarisation and positive for another, and that is the widest of several such stretches. But to count as hyperbolic it has to be larger in size than ε₂ in both, and no such range is 0.05 eV wide. Within that stretch it comes nearest at 2.07 eV, where ε is −5.2 + 26i across c and 3.9 + 20i along c.", "The remaining notes are on the crystal's structure and ground state.", "The magnetic order is undecided, since the lowest states are too close to rank with confidence."]}, "run_times": {"this_property": ["r²SCAN single point with independent-particle optics (6 atoms, 968 k-points, 484-point k-mesh for the optics, 99 bands, k·p interpolation between the k-points, spin-polarised): 2.1 min on 4 vCPUs (AMD EPYC)."]}}